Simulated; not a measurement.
{"formula": "Np(SeO3)2", "space_group": "P2_1/c", "property": "magnetic ground state among collinear orders", "method": {"name": "r²SCAN", "program": "dft", "known_error": "On compounds of Ce, Yb and the actinides in our tests, it told rightly whether a magnet has a net moment or is an antiferromagnet in 29 of 41, and gave moments to 30 of 43 that have no magnetic order."}, "notes": ["The moments are spins alone, and a site's is that within a sphere whose radius is about 0.4 of its atom's shortest bond.", "The values with spin–orbit coupling rest on a further run, with no atom moved and the spins started along c. All the others leave it out. A small change in an actinide's spin doesn't show that the coupling matters little.", "A partly filled 5f shell has several states in r²SCAN, and a calculation can end in one that is up to 0.1 eV per atom above the lowest, with another gap and another ranking of the magnetic orders.", "The moments on neptunium are the spins alone, without the orbital moment, which opposes the spin and is usually as large or larger. The real moments on neptunium, and their order, may be quite different, or they may vanish.", "r²SCAN puts the filled 5f levels of neptunium too high and the empty ones too low, so the real gap may be much wider than r²SCAN's, as it was by 1.5 to 2 eV in our tests of three dioxides."], "caution": "Some of these results are doubtful; see the notes after them.", "structure": {"cell": {"a": 7.027, "b": 10.756, "c": 8.663, "beta": 125.71}, "sites": [["Np", "4e", 0.2454, 0.0976, 0.4896], ["Se", "4e", 0.1947, 0.7164, 0.9321], ["Se", "4e", 0.2853, 0.0733, 0.0718], ["O", "4e", 0.009, 0.6021, 0.916], ["O", "4e", 0.0512, 0.7428, 0.2018], ["O", "4e", 0.1512, 0.0846, 0.1828], ["O", "4e", 0.3878, 0.6057, 0.9569], ["O", "4e", 0.4131, 0.2176, 0.1227], ["O", "4e", 0.4707, 0.016, 0.782]], "relaxed_in": "r²SCAN", "starting_structure": "a measured one from the Crystallography Open Database"}, "values": {"magnetic_order": "ferromagnetic", "kind_of_order_is_decided_in_this_method": true, "net_moment_μB_per_formula_unit": 3.0, "magnetisation_T": 0.26, "site_moments_μB": {"Np": 2.62}, "with_spin_orbit": {"sizes_of_spin_moments_μB": {"Np": 2.48}, "net_spin_moment_μB_per_formula_unit": 2.86}, "without_it_on_the_same_k_points": {"sizes_of_spin_moments_μB": {"Np": 2.62}, "net_spin_moment_μB_per_formula_unit": 3.0}, "list_of_orders": [{"order": "parallel spins", "energy_meV_per_magnetic_atom": 0}, {"order": "spins opposed in all of the Np–Np pairs at 4.06 Å and all at 5.43 Å", "energy_meV_per_magnetic_atom": 0.6}, {"order": "spins opposed in none of the Np–Np pairs at 4.06 Å and half at 5.43 Å", "energy_meV_per_magnetic_atom": 0.8}, {"order": "spins opposed in all of the Np–Np pairs at 4.06 Å and half at 5.43 Å", "energy_meV_per_magnetic_atom": 1.0}]}, "ground_state": {"method": "r²SCAN", "program": "dft", "energy_above_hull_meV_per_atom": 0}, "notes_on_the_results": {"notes": ["By their coarse meshes of k-points, the list's energies can be several meV off.", "An estimate puts this formula's other structure higher. It rests on a stored DFT result in the DFT code's r²SCAN+rVV10, shifted by a fit to the scale of the DFT code's r²SCAN. Only the shift depends on a structure that a learned potential relaxed.", "This is the lowest state found from 15 collinear starts. The list's distances and energies, per Np, are from rougher runs with fewer k-points, on the structure relaxed from parallel spins. With the full k-points, and relaxed only where that promised a gain, the best other state of short period (spins opposed in none of the pairs at 4.06 Å and half at 5.43 Å) lies 0.7 meV per Np higher. An order that turns over less often, as with two layers up and two down, or unevenly, as with one spin in four, lies closer to parallel spins, at +0.7 meV per Np with the full k-points, but isn't counted as the best other state. The list leaves out further states, from +1.1 up."]}}